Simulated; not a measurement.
{"formula": "Ti2Ni9Al", "space_group": "P4/mmm", "property": "optical response and colour of a metal", "method": {"name": "r²SCAN", "program": "dft", "known_error": "In our tests on 21 metals, its reflectance near 633 nm missed the measured one by 4 percentage points in the median, but by 19 to 28 in copper, TiN and AuAl₂, and in an earlier test by 38 in VN."}, "notes": ["The spectrum is that of independent particles, without local fields or spin–orbit coupling. The free electrons' damping isn't calculated, but taken as 0.1 eV. The transitions between bands are smeared by 0.1 eV, and their lifetimes, which would smooth peaks and dips, are left out.", "A reflectance is a flat surface's at normal incidence, and the colour is that of its mirror reflection in daylight. They and ε are means over polarisations. The film is free-standing and has that mean ε, and the sunlight is AM1.5G. The sphere is far smaller than the wavelength, and a value for a range is a mean over photon energy.", "These are the figures of the magnetic order that is given, and can change much with that order. The plasma energy and colour can be far off if the moments are false.", "The lowest plasmon is taken as the first energy at which ε₁ rises through zero with an ε₂ under 2, or under 5 if that zero is sharp. The strongest peak of energy loss can lie far higher. Over 8 eV ε₁ often grazes zero, so the plasmon can be many eV wide, and another zero could have counted. Its energy hasn't been tested against measurement."], "caution": "The crystal's structure or ground state is in some doubt; see the notes after the results.", "structure": {"cell": {"a": 3.561, "c": 10.622}, "sites": [["Ti", "2g", 0, 0, 0.3296], ["Ni", "1c", 0.5, 0.5, 0], ["Ni", "2e", 0, 0.5, 0.5], ["Ni", "2h", 0.5, 0.5, 0.3318], ["Ni", "4i", 0, 0.5, 0.1641], ["Al", "1a", 0, 0, 0]], "relaxed_in": "r²SCAN", "starting_structure": "a calculated one from the Alexandria database"}, "values": {"unscreened_plasma_energy_of_free_electrons_eV": 2.47, "least_unscreened_plasma_energy_over_polarisations_eV": 2.24, "polarisation_of_plasmon_and_onset": "across c", "lowest_plasmon_eV": 13.4, "interband_onset_eV": null, "reflectance_percent": {"450 nm": 64, "550 nm": 65, "633 nm": 67, "650 nm": 68}, "permittivity_at_633_nm": {"ε1": -7.5, "ε2": 40}, "interband_ε2": {"0.5 eV": 30, "0.75 eV": 27, "1 eV": 35, "1.25 eV": 51, "1.5 eV": 61, "2 eV": 38, "3 eV": 19, "5 eV": 7.5}, "plasmonic_quality_−ε1/ε2_at_633_nm": 0.19, "colour_CIELAB": {"L*": 84, "a*": 1, "b*": 0, "C*": 2}, "sunlight_absorbed_by_an_opaque_piece_percent": 36, "daylight_through_a_10_nm_film_percent": 12, "width_of_hyperbolic_range_eV": 0.0, "absorption_of_a_small_sphere_in_water_um2_per_um3": {"400 to 700 nm": 9.4, "700 to 1350 nm": 2.0}, "mean_interband_ε2_from_800_to_2500_nm": 41}, "ground_state": {"method": "r²SCAN", "program": "dft", "energy_above_hull_meV_per_atom": 1, "magnetic_order": "ferromagnetic", "kind_of_order_is_decided_in_this_method": false}, "notes_on_the_results": {"notes": ["The free electrons' plasma energy is 2.47 eV (2.6 across c and 2.2 along c). The plasmon is given for light polarised across c, where the crystal conducts best. That polarisation's ε₁ first rises through zero at 0.34 eV, but with an ε₂ of 37 that is too damped to count as a plasmon. The lowest zero that is sharp, or has little loss, is the plasmon at 13.40 eV.", "Up to 8 eV, the mean ε₂ of the transitions between bands has a local peak of 61 at 1.5 eV. For light polarised across c, the ε₂ of the transitions between bands is already over 1 at 0.3 eV, the lowest energy that is looked at, so no onset is given. A clear window, in which it stays under 1 just above the plasmon, is looked for only where the plasmon lies under 5 eV.", "At 633 nm, depending on the polarisation, it reflects 67% across c and 69% along c, a contrast of 2 points.", "The absorption of a small sphere of it in water has no strong, clear peak between 0.5 and 5 eV, but rises to 70 μm² per μm³ by 5 eV. The sphere's plasmon needs ε₁ near −3.5 and a small ε₂.", "The remaining notes are on the crystal's structure and ground state.", "The magnetic order is undecided, since the lowest states are too close to rank with confidence. DFT often gives a metal weak moments that the real one lacks, so this one's may not be real."]}, "run_times": {"this_property": ["r²SCAN single point with independent-particle optics (12 atoms, 784 k-points, 196-point k-mesh for the optics, 197 bands, k·p interpolation between the k-points, spin-polarised): 80 s on 16 vCPUs (AMD EPYC)."]}}